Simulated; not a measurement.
{"formula": "Sr2Pb", "space_group": "Pnma", "property": "orbital make-up of the electronic states", "method": {"name": "r²SCAN, with Löwdin's projections of the states", "program": "our DFT code", "known_error": "In our tests on 61 crystals, our DFT code and VASP agreed within 0.05 eV on a centre and 1 point on a share nine times in ten, but another choice of orbitals often changes a share by 10 to 60% of itself, and typically moves a centre by 0.1 eV, or by 0.3 for an early metal's d and 0.7 for a metal's p."}, "notes": ["Our DFT code projects the states on free atoms' orbitals, made orthogonal by Löwdin's method, and our own script averages over energy, so counts and shares are approximate.", "A shell's centre is the mean energy of the middle 80% of its filled states, over all its element's atoms, and its marks are the means around their 10% and 90% points. Its count includes its share of the bonds, so a formally empty shell has one too.", "Energies are from the valence-band top, and states are counted down to −17 eV. A shell may have gaps between its marks, so its centre is a mean and needn't be a level. Weight in a distant band can pull a mark far out, and the centre too.", "The shares of the highest filled and the lowest empty state are means over any states that are degenerate with them. Those within 0.3 eV can differ, since a flatter band nearby can outweigh that state.", "The rest of the states lies in shells that aren't named, such as most elements' outer s, or in no orbital, as between the atoms. At the lowest empty state it is so large that the named shells are a poor description. Most metals' empty p shells aren't projected on, so their neighbours' counts and shares take in part of that weight.", "The empty d shell of Sr is projected on for the shares, and not for the counts.", "The d shell of Sr is wide enough to take in part of the neighbours' states, so its weight in the filled states can be too high.", "These states are calculated without spin–orbit coupling, which would split Pb 6p, and could mix or swap the make-up of the band edges.", "The remaining notes are on the crystal's structure and ground state.", "The ground state's two gaps alone don't show whether spin–orbit coupling has inverted the bands.", "Without spin–orbit coupling, the gap in r²SCAN of a compound of Pb, Bi or Po can be far wider than the real one, as it is in PbTe and Bi₂Te₃.", "With spin–orbit coupling a gap in r²SCAN is usually too narrow, unless the bands are inverted, so it needn't be nearer the real one than the gap without."], "structure": {"cell": {"a": 8.518, "b": 5.429, "c": 10.152}, "sites": [["Sr", "4c", 0.0198, 0.25, 0.1797], ["Sr", "4c", 0.1548, 0.25, 0.575], ["Pb", "4c", 0.2517, 0.25, 0.895]], "relaxed_in": "r²SCAN", "starting_structure": "a measured one from the Crystallography Open Database"}, "values": {"filled_shells": {"Pb 6s": {"electrons_per_atom": 1.8, "centre_eV": -7.97, "lower_mark_eV": -8.2, "upper_mark_eV": -7.3}, "Pb 6p": {"electrons_per_atom": 4.4, "centre_eV": -1.06, "lower_mark_eV": -2.2, "upper_mark_eV": -0.4}}, "shares_within_0.3_eV_of_the_valence_band_top_percent": {"Pb 6p": 62, "Sr 4d": 34, "Pb 6s": 1, "the rest": 4}, "shares_within_0.3_eV_of_the_conduction_band_bottom_percent": {"Sr 4d": 66, "Pb 6s": 7, "Pb 6p": 5, "the rest": 22}, "shares_of_the_highest_filled_state_percent": {"Pb 6p": 60, "Sr 4d": 38, "the rest": 2}, "shares_of_the_lowest_empty_state_percent": {"Pb 6s": 36, "Sr 4d": 2, "Pb 6p": 2, "the rest": 60}}, "ground_state": {"method": "r²SCAN", "program": "our DFT code", "energy_above_hull_meV_per_atom": 0, "magnetic_order": "none"}, "run_times": {"this_property": ["Our DFT code, r²SCAN single point with density of states, 2 runs (12 atoms, 72 k-points, 420-point k-mesh for the density of states): 26 to 30 s each on 16 vCPUs (AMD EPYC).", "Of these, the runs added for the analysis of the shells (methods run: r²SCAN) used 8.0 vCPU-minutes.", "Of these, the runs added for the analysis of the band edges (methods run: r²SCAN) used 6.9 vCPU-minutes.", "A calculation may also rest on runs that weren't added for it."]}}